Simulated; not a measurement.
{"formula": "Cs3CaCe3S8", "space_group": "R-3m", "property": "magnetic ground state among collinear orders", "method": {"name": "r²SCAN+rVV10", "program": "dft", "known_error": "On compounds of Ce, Yb and the actinides in our tests, it told rightly whether a magnet has a net moment or is an antiferromagnet in 29 of 41, and gave moments to 30 of 43 that have no magnetic order. Its competing phases and elements may have used any of our builds. Put on one zero, their energies agreed within 0.13 meV per atom in nine of ten, but about one magnetic run in fifty ended in another state."}, "notes": ["The moments are spins alone, and a site's is that within a sphere whose radius is about 0.4 of its atom's shortest bond.", "r²SCAN leaves the 4f electron of trivalent Ce at the Fermi level, which can make an insulator a metal. A partly filled 4f shell has several states in r²SCAN, and a calculation can end in one that is up to 0.1 eV per atom above the lowest.", "r²SCAN+rVV10 can give a metal moments that are too large, or that the real one lacks, and can choose the wrong order.", "The moment on Ce is the spin alone, without the orbital moment, which opposes the spin and is usually larger."], "caution": "Some of these results are doubtful; see the notes after them.", "values": {"magnetic_order": "antiferromagnetic", "kind_of_order_is_decided_in_this_method": false, "net_moment_μB_per_formula_unit": 0.0, "site_moments_μB": {"Ce": [0.39, -0.39]}, "list_of_orders": [{"order": "the ground state's order (spins opposed in none of the Ce–Ce pairs at 4.12 Å and all at 8.41 Å)", "energy_meV_per_magnetic_atom": -39}, {"order": "spins opposed in 2/3 of the Ce–Ce pairs at 4.12 Å and 1/3 at 8.41 Å", "energy_meV_per_magnetic_atom": -35}, {"order": "spins opposed in 2/3 of the Ce–Ce pairs at 4.12 Å and 2/3 at 8.41 Å", "energy_meV_per_magnetic_atom": -35}, {"order": "parallel spins", "energy_meV_per_magnetic_atom": 0}]}, "structure": {"cell": {"a": 8.242, "c": 24.191}, "sites": [["Cs", "9d", 0.5, 0, 0.5], ["Ca", "3a", 0, 0, 0], ["Ce", "9e", 0.5, 0, 0], ["S", "6c", 0, 0, 0.2717], ["S", "18h", 0.1617, 0.8383, 0.6067]], "relaxed_in": "r²SCAN+rVV10", "starting_structure": "a calculated one from the Alexandria database"}, "ground_state": {"method": "r²SCAN+rVV10", "program": "dft", "energy_above_hull_meV_per_atom": 35}, "notes_on_the_results": {"notes": ["By their coarse meshes of k-points, the list's energies can be several meV off.", "The magnetic order is undecided, since the lowest states are too close to rank with confidence. One of them has a net moment of 0.3 μB per formula unit, and the values are for another. Spins are parallel out to 8.24 Å, and opposed in all of the Ce–Ce pairs at 8.41 Å and in all at 9.36 Å. The spins form alternating (001) layers, 8.1 Å apart.", "This is the lowest state found from five collinear starts. The list's distances and energies, per Ce, are from rougher runs with fewer k-points, on the structure relaxed from parallel spins. With the full k-points, and relaxed only where that promised a gain, this state lies 38 meV per Ce below parallel spins. Relaxing this order promised next to no gain, so its structure is the one to which the parallel start relaxed. The list leaves out the state without moments, which lies at +49.", "The ground state's Fermi level lies less than 0.1 eV above a gap of about 1.1 eV, with 2 electrons between them for every 30 atoms, and less than 0.1 eV below a gap of about 0.4 eV, with 4 holes between them for every 30 atoms."]}}